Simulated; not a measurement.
{"formula": "InCl4", "space_group": "C2/m", "property": "refractive index and optical absorption", "method": {"name": "r²SCAN+rVV10 by independent particles, moved to HSE06's gap, without excitons, local fields, phonons or spin–orbit coupling", "program": "dft", "known_error": "In our tests on 54 crystals with direct gaps over 1.2 eV, it missed the refractive index measured below the gap by 3% on average, while Abbe numbers were about a quarter too high, and absorption near the edge was often only half the measured."}, "notes": ["Local fields would lower the index and the absorption most for light polarised perpendicular to its layers. In our tests on four layered semiconductors, that index less the one within the layers was 0.2 to 0.6 too high, so a large birefringence may be half the real one, and a small one many times too small or of the wrong sign.", "The onsets rest on HSE06's gap, which is too narrow in such halides, and leave out excitons, which lower a real edge and so take back part of that error. In our tests on five, that gap lay from 1.5 eV under the measured edge of absorption to 0.3 above it.", "Coordinates of k are in the reciprocal axes of the conventional cell.", "The remaining notes are on the crystal's structure and ground state.", "The gap of a halide in r²SCAN+rVV10 is typically 25 to 35% too narrow, by our tests."], "caution": "Some of these results are doubtful; see the notes after them.", "structure": {"cell": {"a": 6.423, "b": 11.093, "c": 8.85, "beta": 101.52}, "sites": [["In", "4g", 0, 0.1674, 0], ["Cl", "4i", 0.1036, 0, 0.835], ["Cl", "4i", 0.349, 0, 0.5114], ["Cl", "8j", 0.1318, 0.3229, 0.8326]], "relaxed_in": "r²SCAN+rVV10", "starting_structure": "a calculated one from the Open Quantum Materials Database"}, "values": {"refractive_index_at_long_wavelengths": 1.68, "electronic_permittivity": 2.84, "refractive_index_at_589_nm": 1.71, "refractive_index_at_589_nm_by_polarisation": {"nearly perpendicular to the ab plane": 1.67, "along b": 1.68, "at 8° from a": 1.77}, "birefringence_at_long_wavelengths": 0.087, "birefringence_at_589_nm": 0.091, "abbe_number": 40, "onset_of_direct_absorption_at_1_per_μm_eV": 5.16, "onset_above_band_gap_eV": 0.9, "onset_of_direct_absorption_at_10_per_μm_eV": 6.12, "direct_absorption_at_589_nm_per_μm": 0, "efficiency_of_an_ideal_solar_cell_0.5_μm_thick_by_direct_absorption_percent": 0.0}, "ground_state": {"method": "r²SCAN+rVV10", "program": "dft", "energy_above_hull_meV_per_atom": 36, "magnetic_order": "none"}, "notes_on_the_results": {"notes": ["Every transition is moved up by 1.24 eV, which makes the least direct gap 4.27 eV, as in HSE06. That is also its band gap, to within 0.02 eV.", "The transition across r²SCAN+rVV10's least direct gap, at a point near k = (0.48, 0, −0.06), is weak: its Kane energy 2|p|²/m is 0.02 eV, as a mean over polarisations. No transition at that point up to 3.0 eV higher has a mean Kane energy of 1 eV.", "Direct absorption that is under 1 per μm, but can still matter in a thick piece, begins at the least direct gap of 4.27 eV.", "Some polarisation reaches 1 per μm at 4.29 eV, but from 4.34 to 5.12 eV none does, and only at 5.23 eV do they all. The first polarisation lies at 13° from c and the last at 25° from a, 89° apart. In between, the strongest absorption falls back to 0.01 per μm, at 4.96 eV.", "Up to 11 eV, the mean ε₂, smoothed by 0.1 eV, has 5 peaks, of which the lowest in energy and the most prominent are 0.32 at 5.3 eV, 1.7 at 6.4 eV, 2.5 at 7.8 eV and 5.1 at 9.7 eV.", "A weaker band lies below the main absorption, and the onset at 1 per μm may be either's."]}, "run_times": {"this_property": ["HSE06 single point with band energies (10 atoms, 18 k-points, bands at 7 k-points): 24 s on 16 vCPUs (Intel Xeon).", "r²SCAN+rVV10 single point with independent-particle optics (10 atoms, 63 k-points, 96 bands, k·p interpolation between the k-points): 36 s on 4 vCPUs (Intel Xeon).", "r²SCAN+rVV10 single point with independent-particle optics (10 atoms, 63 k-points, 1 k-point for the optics, 23 empty bands): 40 s on 4 vCPUs (Intel Xeon).", "Together these used 11 vCPU-minutes."]}}